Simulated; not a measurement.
{"formula": "Ba3ZnIr2O9", "space_group": "P6_3/mmc", "property": "phonon spectrum", "method": {"name": "harmonic phonons by finite displacements in r²SCAN", "program": "The DFT code for the forces and phonopy 4.13 for the interpolation, with our own scripts for the force constants and sums", "known_error": "In our tests on crystals that r²SCAN makes magnetic metals, the highest optical frequency at Γ, without any longitudinal shift, was typically 4% from the measured one and at worst 19% (12 crystals), but it gave a stable ferromagnet (hcp Co) a large imaginary mode in two programs."}, "notes": ["The force constants are from frozen waves at 6 distinct wavevectors, on a superlattice that is at least 11 Å across. The softest waves were calculated again with more k-points.", "Its magnetic state has less symmetry than its space group, as has any distortion that comes with it, which can split modes, and where it makes two kinds of one named point, the softer is listed.", "The electrons are smeared by 0.15 eV, which weakens any anomaly that comes from the Fermi surface.", "The sums over the modes are given whether or not the crystal survives to each temperature, and leave out anharmonicity, thermal expansion, the electrons' part and the spins' part.", "The k-points can move a metal's low modes far: in our tests a denser mesh raised one by half in one metal, and made a large imaginary one real in another.", "The spectrum is that of this magnetic state, and weak moments that the real metal lacks could hide an instability.", "An instability that the Fermi surface causes between the calculated wavevectors could be missed, as could a weak one to a uniform strain.", "The Debye temperature is that of a Debye spectrum with the same mean frequency, and can lie far from the usual one, which rests on the sound waves.", "The dispersion's lines are in the reciprocal axes of the conventional cell, and run from Γ up to the wave that doubles the primitive cell. A point with * is interpolated, which is least sure for the lowest branches, and can make a real mode imaginary. The moments make some equivalent directions unlike. Each line is only one of those, and its indices don't say which.", "The values leave out spin–orbit coupling.", "The remaining notes are on the crystal's structure and ground state.", "The magnetic orders were compared without spin–orbit coupling, which is strong on Ir, and can change which is lowest.", "r²SCAN can choose the wrong magnetic order, or give one to a crystal that really has none."], "caution": "Some of these results are doubtful; see the notes after them.", "structure": {"cell": {"a": 5.764, "c": 14.219}, "sites": [["Ba", "2b", 0, 0, 0.25], ["Ba", "4f", "1/3", "2/3", 0.0837], ["Zn", "2a", 0, 0, 0], ["Ir", "4f", "1/3", "2/3", 0.6607], ["O", "6h", 0.51, 0.02, 0.25], ["O", "12k", 0.1729, 0.3458, 0.5835]], "relaxed_in": "r²SCAN", "starting_structure": "a calculated one from the Materials Project"}, "values": {"has_imaginary_modes": false, "highest_frequency_cm-1": 737, "optical_frequencies_at_gamma_cm-1": [52, 52, 52, 53, 76, 76, 81, 84, 94, 100, 101, 102, 102, 106, 112, 112, 116, 117, 117, 117, 118, 120, 121, 122, 122, 123, 147, 152, 158, 160, 163, 163, 164, 165, 165, 191, 191, 191, 215, 216, 217, 228, 228, 240, 241, 273, 276, 283, 288, 292, 294, 299, 303, 303, 305, 312, 320, 339, 340, 340, 341, 347, 356, 402, 413, 413, 416, 432, 437, 495, 499, 514, 520, 560, 566, 568, 569, 571, 572, 581, 586, 586, 597, 622, 640, 732, 737], "frequencies_at_zone_boundary_cm-1": {"A": [25, 25, 26, 26, 60, 60, 71, 71, 71, 71, 83, 83, 101, 101, 107, 107, 107, 107, 115, 115, 117, 117, 118, 118, 119, 119, 119, 119, 132, 132, 159, 159, 161, 161, 164, 164, 177, 177, 178, 178, 207, 207, 215, 215, 235, 235, 236, 236, 280, 280, 282, 282, 293, 293, 298, 298, 304, 304, 316, 316, 339, 339, 340, 340, 352, 352, 409, 409, 413, 413, 435, 435, 505, 505, 507, 507, 568, 568, 569, 569, 573, 573, 577, 577, 593, 593, 631, 631, 735, 735], "M": [59, 69, 69, 77, 80, 80, 82, 84, 85, 86, 90, 91, 95, 95, 96, 99, 104, 107, 110, 111, 116, 117, 118, 120, 125, 128, 130, 151, 155, 156, 160, 163, 163, 167, 169, 175, 193, 196, 209, 211, 215, 223, 225, 237, 245, 247, 256, 260, 267, 272, 285, 287, 292, 292, 299, 300, 312, 314, 328, 329, 329, 336, 338, 351, 361, 366, 398, 414, 423, 428, 430, 438, 470, 485, 502, 530, 558, 567, 567, 567, 573, 581, 585, 590, 594, 611, 614, 630, 700, 713], "L": [67, 67, 72, 72, 77, 77, 84, 84, 88, 88, 92, 92, 93, 93, 97, 97, 102, 102, 111, 111, 121, 121, 122, 122, 122, 122, 140, 140, 156, 156, 164, 164, 166, 166, 169, 169, 194, 194, 204, 204, 227, 227, 229, 229, 248, 248, 255, 255, 272, 272, 285, 285, 288, 288, 300, 300, 313, 313, 326, 326, 328, 328, 349, 349, 363, 363, 409, 409, 426, 426, 435, 435, 484, 484, 508, 508, 566, 566, 569, 569, 575, 575, 582, 582, 604, 604, 623, 623, 707, 707]}, "dispersion_cm-1": {"(ζ, 0, 0)": {"ζ = 0": [0, 0, 0, 52, 52, 52, 53, 76, 76, 81, 84, 94, 100, 101, 102, 102, 106, 112, 112, 116, 117, 117, 117, 118, 120, 121, 122, 122, 123, 147, 152, 158, 160, 163, 163, 164, 165, 165, 191, 191, 191, 215, 216, 217, 227, 228, 240, 241, 273, 276, 283, 288, 292, 294, 299, 303, 303, 305, 312, 320, 339, 340, 340, 341, 347, 356, 402, 413, 413, 416, 432, 437, 495, 499, 514, 520, 560, 566, 568, 569, 571, 572, 581, 586, 586, 597, 622, 640, 732, 737], "ζ = 1/4*": [32, 40, 63, 64, 70, 73, 76, 79, 84, 88, 90, 97, 97, 99, 100, 103, 104, 105, 107, 112, 117, 117, 120, 121, 121, 123, 125, 126, 145, 153, 156, 158, 162, 165, 166, 168, 186, 189, 194, 208, 210, 212, 217, 221, 233, 240, 243, 249, 271, 280, 285, 292, 294, 295, 296, 300, 302, 307, 324, 326, 334, 335, 342, 343, 353, 361, 404, 414, 415, 423, 430, 436, 482, 488, 508, 525, 566, 568, 568, 573, 574, 574, 579, 582, 591, 597, 624, 633, 717, 726], "ζ = 1/2": [59, 69, 69, 77, 80, 80, 82, 84, 85, 86, 90, 91, 95, 95, 96, 99, 104, 107, 110, 111, 116, 117, 118, 120, 125, 128, 130, 151, 155, 156, 160, 163, 163, 167, 169, 175, 193, 196, 209, 211, 215, 223, 225, 237, 245, 247, 256, 260, 267, 272, 285, 287, 292, 292, 299, 300, 312, 314, 328, 329, 329, 336, 338, 351, 361, 366, 398, 414, 423, 428, 430, 438, 470, 485, 502, 530, 558, 567, 567, 567, 573, 581, 585, 590, 594, 611, 614, 630, 700, 713]}, "(ζ, ζ, 0)": {"ζ = 0": [0, 0, 0, 52, 52, 52, 53, 76, 76, 81, 84, 94, 100, 101, 102, 102, 106, 112, 112, 116, 117, 117, 117, 118, 120, 121, 122, 122, 123, 147, 152, 158, 160, 163, 163, 164, 165, 165, 191, 191, 191, 215, 216, 217, 227, 228, 240, 241, 273, 276, 283, 288, 292, 294, 299, 303, 303, 305, 312, 320, 339, 340, 340, 341, 347, 356, 402, 413, 413, 416, 432, 437, 495, 499, 514, 520, 560, 566, 568, 569, 571, 572, 581, 586, 586, 597, 622, 640, 732, 737], "ζ = 1/3*": [69, 70, 73, 78, 82, 82, 82, 83, 86, 86, 91, 91, 92, 93, 93, 95, 107, 108, 109, 111, 111, 121, 126, 127, 130, 130, 133, 143, 159, 160, 162, 163, 163, 166, 176, 178, 203, 203, 209, 209, 216, 229, 230, 232, 235, 245, 245, 259, 280, 282, 285, 288, 292, 293, 296, 307, 313, 313, 326, 327, 328, 329, 348, 349, 357, 362, 407, 416, 421, 425, 433, 433, 478, 478, 514, 518, 552, 567, 569, 575, 577, 580, 583, 586, 604, 605, 619, 619, 697, 708], "ζ = 1/2": [59, 69, 69, 77, 80, 80, 82, 84, 85, 86, 90, 91, 95, 95, 96, 99, 104, 107, 110, 111, 116, 117, 118, 120, 125, 128, 130, 151, 155, 156, 160, 163, 163, 167, 169, 175, 193, 196, 209, 211, 215, 223, 225, 237, 245, 247, 256, 260, 267, 272, 285, 287, 292, 292, 299, 300, 312, 314, 328, 329, 329, 336, 338, 351, 361, 366, 398, 414, 423, 428, 430, 438, 470, 485, 502, 530, 558, 567, 567, 567, 573, 581, 585, 590, 594, 611, 614, 630, 700, 713]}, "(0, 0, ζ)": {"ζ = 0": [0, 0, 0, 52, 52, 52, 53, 76, 76, 81, 84, 94, 100, 101, 102, 102, 106, 112, 112, 116, 117, 117, 117, 118, 120, 121, 122, 122, 123, 147, 152, 158, 160, 163, 163, 164, 165, 165, 191, 191, 191, 215, 216, 217, 227, 228, 240, 241, 273, 276, 283, 288, 292, 294, 299, 303, 303, 305, 312, 320, 339, 340, 340, 341, 347, 356, 402, 413, 413, 416, 432, 437, 495, 499, 514, 520, 560, 566, 568, 569, 571, 572, 581, 586, 586, 597, 622, 640, 732, 737], "ζ = 1/4*": [12, 12, 31, 39, 39, 63, 63, 75, 75, 80, 84, 85, 101, 101, 103, 103, 110, 111, 111, 116, 117, 118, 118, 120, 120, 120, 120, 120, 122, 145, 153, 159, 160, 162, 163, 165, 168, 169, 186, 187, 197, 214, 215, 216, 230, 231, 239, 239, 275, 278, 282, 287, 292, 294, 298, 301, 304, 305, 313, 319, 339, 340, 340, 341, 349, 355, 404, 413, 413, 414, 433, 437, 498, 501, 511, 515, 564, 567, 568, 569, 570, 573, 578, 584, 588, 596, 625, 637, 733, 736], "ζ = 1/2": [25, 25, 26, 26, 60, 60, 71, 71, 71, 71, 83, 83, 101, 101, 107, 107, 107, 107, 115, 115, 117, 117, 118, 118, 119, 119, 119, 119, 132, 132, 159, 159, 161, 161, 164, 164, 177, 177, 178, 178, 207, 207, 215, 215, 235, 235, 236, 236, 280, 280, 282, 282, 293, 293, 298, 298, 304, 304, 316, 316, 339, 339, 340, 340, 352, 352, 409, 409, 413, 413, 435, 435, 505, 505, 507, 507, 568, 568, 569, 569, 573, 573, 577, 577, 593, 593, 631, 631, 735, 735]}}, "density_of_states": {"bin_width_cm-1": 40, "percent_of_modes": [1, 7, 18, 9, 9, 7, 5, 9, 8, 1, 7, 0, 4, 1, 10, 3, 0, 2, 1]}, "mean_frequency_cm-1": 281, "mean_frequency_by_element_cm-1": {"Ba": 98, "Zn": 155, "Ir": 194, "O": 375}, "debye_temperature_of_the_mean_frequency_K": 539, "widest_gap_cm-1": 57, "branch_groups": [{"branches": 66, "range_cm-1": [0, 366], "kinetic_energy_percent": {"O": 48, "Ba": 27, "Ir": 16}}, {"branches": 6, "range_cm-1": [390, 438], "kinetic_energy_percent": {"O": 96}}, {"branches": 4, "range_cm-1": [470, 530], "kinetic_energy_percent": {"O": 91}}, {"branches": 12, "range_cm-1": [552, 640], "kinetic_energy_percent": {"O": 94}}, {"branches": 2, "range_cm-1": [697, 737], "kinetic_energy_percent": {"O": 95}}], "zero_point_energy_meV_per_atom": 52.3, "vibrational_free_energy_meV_per_atom": {"50 K": 52, "100 K": 49, "200 K": 36, "298 K": 14, "600 K": -93, "1000 K": -292}, "vibrational_entropy_J_per_K_mol_atoms": {"50 K": 2.4, "100 K": 7.8, "200 K": 17.8, "298 K": 25.5, "600 K": 41.2, "1000 K": 53.5}, "isochoric_heat_capacity_J_per_K_mol_atoms": {"50 K": 5.0, "100 K": 10.9, "200 K": 17.7, "298 K": 20.8, "600 K": 23.7, "1000 K": 24.5}, "isochoric_specific_heat_at_298_K_J_per_g_K": 0.31, "mean_on_site_force_constant_N_per_m": {"Ba": 86, "Zn": 97, "Ir": 666, "O": 158}, "rms_displacement_along_one_axis_at_298_K_Å": {"Ba": 0.085, "Zn": 0.08, "Ir": 0.061, "O": 0.094}, "rms_displacement_along_one_axis_at_0_K_Å": {"Ba": 0.037, "Zn": 0.042, "Ir": 0.027, "O": 0.06}, "rms_displacement_by_axis_at_298_K_Å": {"Ba": {"c": 0.089, "perpendicular to c": 0.083}, "Zn": {"c": 0.08, "perpendicular to c": 0.08}, "Ir": {"c": 0.06, "perpendicular to c": 0.062}, "O": {"c": 0.094, "perpendicular to c": 0.094}}}, "ground_state": {"method": "r²SCAN", "program": "dft", "energy_above_hull_meV_per_atom": 9, "magnetic_order": "antiferromagnetic"}, "notes_on_the_results": {"notes": ["The zone's boundary is listed only where a wave doubles the cell. The softest mode there has 41% of its kinetic energy on Ba, 37% on Ir and 15% on O, and moves the atoms mostly perpendicular to c.", "It's calculated as a metal, without LO–TO splitting, so if the real crystal has a gap, the top of each band of modes may be too low.", "The forces are those of its calculated antiferromagnetic order at 0 K.", "The remaining notes are on the crystal's structure and ground state.", "Without a U, the gap in r²SCAN of a compound with moments on an open d shell can be several times too narrow.", "By the formula's charges, its Ir has four 5d electrons, and in an octahedron spin–orbit coupling usually leaves such an ion with no moment (J = 0). So the real crystal may well have no moments on Ir, and no order of them. In our tests K₂OsBr₆ and Ba₂YIrO₆ kept their moments even with the coupling, though both are really non-magnetic (Warzanowski et al., doi:10.1103/PhysRevB.108.125120, 2023; and Hammerath et al., arXiv:1707.06027, 2017)."]}, "run_times": {"this_property": ["r²SCAN single point, 124 runs (spin-polarised): from 73 s (60 atoms, 64 k-points) to 10 min (120 atoms, 32 k-points) on 16 vCPUs, summing to 7.9 h.", "r²SCAN single point, 14 runs (120 atoms, 60 k-points, spin-polarised): 3.7 to 4.9 min each on 32 vCPUs (AMD EPYC), summing to 60 min.", "phonopy, phonon spectrum and thermal properties from given force constants (30 atoms): 2 s on 4 vCPUs (AMD EPYC).", "phonopy, phonon density of states from given force constants (30 atoms): 2 s on 4 vCPUs (AMD EPYC).", "phonopy, phonon dispersion from given force constants (30 atoms): 2 s on 4 vCPUs (AMD EPYC).", "Together these used 159 vCPU-hours."]}}